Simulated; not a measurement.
{"formula": "MgO", "space_group": "Fm-3m", "property": "the elastic constants, and the bulk, shear and Young's moduli", "method": {"name": "small strains, starting from the crystal as relaxed in optB88-vdW", "program": "VASP 6.6.1", "run_in": "optB88-vdW", "as_run": ["VASP strained the relaxed crystal, in optB88-vdW."], "in_general": "The cell is strained slightly along each independent direction, its atoms are relaxed, and the elastic constants are read from the stresses, in the ground state's own method and magnetic order. The moduli are Hill's means for a dense polycrystal at 0 K. They say how a perfect crystal gives at first, and nothing of when it yields or breaks. Our DFT code, VASP or ABINIT gives the forces and stresses, and our own scripts fit the constants to them. Outside our DFT code they also relax the atoms, and they correct VASP's stress for its cutoff."}, "notes": ["VASP strained the relaxed crystal, in optB88-vdW."], "structure": {"cell": {"a": 4.23}, "sites": [["Mg", "4a", 0, 0, 0], ["O", "4b", 0.5, 0.5, 0.5]], "relaxed_in": "optB88-vdW", "starting_structure": "a measured one from the Crystallography Open Database"}, "values": {"bulk_modulus_in_GPa": 157, "shear_modulus_in_GPa": 126, "Young's_modulus_in_GPa": 298}, "notes_on_the_results": {"notes": ["Elastic constants in GPa (atoms relaxed under strains of about 1%): C₁₁ = 289, C₁₂ = 90.4, C₄₄ = 148.", "A polycrystal, by Hill's mean: bulk modulus 157 GPa, shear modulus 126 GPa, Young's modulus 298 GPa, Poisson's ratio 0.18."]}, "run_times": {"this_calculation": ["The learned potential PET-OMat, finite-difference Hessian to precondition DFT's relaxation, 2 runs (2 atoms): 1 s each on 4 vCPUs (AMD EPYC).", "VASP, optB88-vdW relaxation in a fixed cell for the elastic constants, 2 runs (2 atoms, 10×10×10 k-mesh, 1 step): 12 to 20 s each on 16 vCPUs (AMD EPYC).", "Together these used 8.7 vCPU-minutes."]}}